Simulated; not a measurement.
{"formula": "AgScP2Se6", "space_group": "P-31c", "property": "lattice thermal conductivity", "of": {"temperature_K": 300}, "method": {"name": "the phonons' Boltzmann equation with three-phonon, four-phonon and isotope scattering, and wave-like tunnelling between branches, on forces from r²SCAN+rVV10", "program": "The DFT code, phono3py 4.13 and FourPhonon 1.3, with our own scripts for the force constants", "known_error": "In our tests near 300 K, some in PBEsol, crystals that were too anharmonic for this method or had imaginary modes came out at 0.3 to 4 times the measured value."}, "notes": ["The crystal is taken as perfectly ordered, and any mixing of its elements on one kind of site, as in a solid solution, would usually lower the conductivity, and greatly if their masses differ widely.", "Wavevectors q are in the reciprocal axes of the conventional cell.", "The remaining notes are on the crystal's structure and ground state.", "r²SCAN+rVV10 puts Cu's and Ag's filled d levels too high, so such a compound's gap is typically 0.6 to 1.1 eV too narrow, and can close."], "caution": "Some of these results are doubtful; see the notes after them.", "values": {"conductivity_W_per_m_K": null}, "structure": {"cell": {"a": 6.465, "c": 13.42}, "sites": [["Ag", "2c", "1/3", "2/3", 0.25], ["Sc", "2a", 0, 0, 0.25], ["P", "4f", "1/3", "2/3", 0.6668], ["Se", "12i", 0.0212, 0.3308, 0.6194]], "relaxed_in": "r²SCAN+rVV10", "starting_structure": "a calculated one from the Materials Project"}, "ground_state": {"method": "r²SCAN+rVV10", "program": "dft", "energy_above_hull_meV_per_atom": 0, "magnetic_order": "none"}, "notes_on_the_results": {"notes": ["The conductivity isn't settled, since at 300 K the calculated widths of its phonons are on average 19.9% of their frequencies, counting none as over 100%, and we trust this perturbation theory only up to 8%. Without four-phonon scattering, whose calculated rates are unsure once they are so high, the mean width would be 10.1%. The fitted force constants give no imaginary phonon.", "Much of the heat would pass by tunnelling between modes, which this method overestimates in a crystal of weakly bound layers, chains or molecules. The solution itself came to 0.36 W/(m K), as a mean over directions. That and the figures below may be far off, and count as no values. In our tests, crystals that were too anharmonic mostly came out at 0.4 to 0.9 times their measured conductivities, but CuI at 4 times. The force constants were fitted to the forces in 70 randomly displaced supercells, with Born charges found by perturbation theory with r²SCAN.", "By direction, the solution came to 0.43 W/(m K) in the plane of a and b, and 0.21 along c. The lowest isn't settled, since much of it is tunnelling between modes, which this method overestimates across weakly bound layers or chains.", "The heat capacity is 1.56 MJ/(m³ K). In displacements as large as classical thermal motion's, the cubic forces are 18% of the harmonic ones. The strongest bonds set that figure, which says little of a loosely held atom. Over all the modes, most of which carry little heat, the phonons' widths are on average 19.9% of their frequencies, and would be 10.1% without four-phonon scattering. Four-phonon collisions make 34% of the scattering of those that carry the heat.", "Half of the heat is carried by phonons below 44 cm⁻¹, and nine tenths below 321, in a spectrum that reaches 481 and whose widest gap runs from 325 to 434. Half is carried by free paths of over 2.2 nm, in modes that hold 0.93% of the heat capacity. Half is carried by phonons that are faster than 1.4 km/s, and half by those that live longer than 2.0 ps. These medians follow whichever modes still carry the heat, so more scattering can raise them.", "By frequency, in steps of 50 cm⁻¹ from zero, the shares of the heat are 52, 15, 7, 3, 8, 3, 2, 0 and 7%, with 3% above 450. By branch, counted from the lowest at each wavevector, the first 6 carry 26, 14, 2, 6, 1 and 0%, and the other 54 together 51%.", "These are the 8 modes with the largest shares of the heat on this mesh of 405 wavevectors, each with its number of equivalent wavevectors, its frequency, speed and lifetime, and their joint share: branch 1 at q = (1/9, 0, 0), ×6, 10 cm⁻¹, 1.5 km/s, 35 ps, 10.6%; branch 1 at q = (1/9, 0, 1/5), ×12, 14 cm⁻¹, 1.7 km/s, 15 ps, 9.1%; branch 2 at q = (1/9, 0, 0), ×6, 14 cm⁻¹, 1.9 km/s, 8.1 ps, 4.2%; branch 2 at q = (1/9, 0, 1/5), ×12, 16 cm⁻¹, 1.9 km/s, 5.3 ps, 4.1%; branch 4 at q = (1/9, 0, 1/5), ×12, 27 cm⁻¹, 2.9 km/s, 2.1 ps, 3.8%; branch 1 at q = (0, 0, 1/5), ×2, 7 cm⁻¹, 1.4 km/s, 28 ps, 2.0%; branch 2 at q = (0, 0, 1/5), ×2, 7 cm⁻¹, 1.4 km/s, 28 ps, 2.0%; branch 4 at q = (1/9, 0, 0), ×6, 25 cm⁻¹, 3.2 km/s, 1.3 ps, 1.9%. The modes nearest Γ also stand for the longer waves that the mesh misses, so their shares, and those of the lowest frequencies, depend on the mesh. The four-phonon rates are sampled at random, so the lifetime and share of a mode that is scattered mostly that way can be far off.", "It would be 39% higher without four-phonon scattering, 1% higher with one isotope of each element, and the same by relaxation times, which treat every collision as resisting the flow. Tunnelling between modes gives 50% of it, or 0.18 W/(m K), which is left out of the shares of the heat above. Our own correction for the longest sound waves, which phono3py's mesh samples poorly, gives 8% of the conductivity. In grains of 100 nm, whose walls scatter every phonon, it is 0.34 W/(m K), or 94% as much. Of the heat in those grains, tunnelling aside, half is carried below 54 cm⁻¹ and nine tenths below 438, and the lowest three branches carry 36%. Tunnelling isn't calculated again for the mean values without four-phonon scattering, with one isotope of each element and in grains, but is held at 0.18 W/(m K).", "By the fitted force constants, the lowest optical mode at Γ is 24 cm⁻¹, moving the atoms mostly perpendicular to c, with 51% of its kinetic energy on Se and 38% on Ag; and the lowest mode of the waves that double the cell, at A, is 17 cm⁻¹, moving the atoms mostly perpendicular to c, with 63% of its kinetic energy on Se and 23% on Ag. Under 40 cm⁻¹ the fit can be off by tens of cm⁻¹, and can hide a weak instability.", "At 300 K its phonons are strongly damped. Heat then also shifts their frequencies, which is left out, and can change the value by a third or more.", "A separate calculation of its harmonic spectrum, by frozen waves, found no imaginary mode at its own wavevectors."]}, "run_times": {"this_property": ["Drawing of randomly displaced supercells: 2 s on 4 vCPUs (AMD EPYC).", "r²SCAN+rVV10 single point, 74 runs: from 16 s (60 atoms, 6 k-points) to 76 s (100 atoms, 6 k-points) on 16 vCPUs, summing to 42 min.", "r²SCAN DFPT permittivity and Born charges with their ground state (20 atoms, 48 k-points, further k-points of its own for the field's response): 80 s on 16 vCPUs (AMD EPYC).", "phono3py and FourPhonon, phonon Boltzmann transport with three-phonon scattering and randomly sampled four-phonon processes, after a fit of force constants to given forces (20 atoms, 405 three-phonon q-points): 4.3 min on 16 vCPUs (Intel Xeon).", "Together these used 13 vCPU-hours."]}}